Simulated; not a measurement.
{"formula": "TiGa3", "space_group": "Pm-3m", "property": "orbital make-up of the electronic states", "method": {"name": "r²SCAN, with Löwdin's projections of the states", "program": "our DFT code", "known_error": "In our tests on 61 crystals, our DFT code and VASP agreed within 0.05 eV on a centre and 1 point on a share nine times in ten, but another choice of orbitals often changes a share by 10 to 60% of itself, and typically moves a centre by 0.1 eV, or by 0.3 for an early metal's d and 0.7 for a metal's p."}, "notes": ["Our DFT code projects the states on free atoms' orbitals, made orthogonal by Löwdin's method, and our own script averages over energy, so counts and shares are approximate.", "A shell's centre is the mean energy of the middle 80% of its filled states, over all its element's atoms, and its marks are the means around their 10% and 90% points. Its count includes its share of the bonds, so a formally empty shell has one too.", "Energies are from the Fermi level, and states are counted down to −17 eV. A shell may have gaps between its marks, so its centre is a mean and needn't be a level. Weight in a distant band can pull a mark far out, and the centre too.", "Densities of states are of both spins, and are converged to about 5%, except beside narrow peaks and in dips. Those at the Fermi level are averaged over about 0.1 eV, so beside a steep edge they take in its tail.", "The rest of the states lies in shells that aren't named, such as most elements' outer s, or in no orbital, as between the atoms. Most metals' empty p shells aren't projected on, so their neighbours' counts and shares take in part of that weight."], "values": {"filled_shells": {"Ti 3d": {"electrons_per_atom": 3.1, "centre_eV": -2.33, "lower_mark_eV": -5.8, "upper_mark_eV": -0.4}, "Ga 4s": {"electrons_per_atom": 1.0, "centre_eV": -7.13, "lower_mark_eV": -11.2, "upper_mark_eV": -2.3}, "Ga 4p": {"electrons_per_atom": 2.1, "centre_eV": -4.71, "lower_mark_eV": -9.8, "upper_mark_eV": -1.5}}, "states_at_the_fermi_level_per_eV_per_atom": 0.56, "mean_states_per_eV_per_atom_in_ranges_from_the_fermi_level": {"−1.5 to 0 eV": 0.31, "−0.3 to 0 eV": 0.41, "0 to 0.3 eV": 0.72, "0 to 1.5 eV": 0.91}, "shares_at_the_fermi_level_percent": {"Ti 3d": 53, "Ga 4p": 27, "Ga 4s": 15, "the rest": 4}, "states_at_the_fermi_level_per_eV_per_atom_of_its_element": {"Ti 3d": 1.21, "Ga 4s": 0.12, "Ga 4p": 0.2}}, "structure": {"cell": {"a": 3.951}, "sites": [["Ti", "1a", 0, 0, 0], ["Ga", "3c", 0, 0.5, 0.5]], "relaxed_in": "r²SCAN", "starting_structure": "a calculated one from the Alexandria database"}, "ground_state": {"method": "r²SCAN", "program": "our DFT code", "energy_above_hull_meV_per_atom": 72, "magnetic_order": "none"}, "notes_on_the_results": {"notes": ["Within 1.5 eV of the Fermi level the density of states, per eV and atom and averaged over about 0.1 eV, is highest (1.71) at +1.00 eV. It stays above half of that from +0.73 to +1.28 eV. Within 1.5 eV of the Fermi level it is lowest (0.28) at −0.70 eV.", "The remaining notes are on the crystal's structure and ground state.", "The crystal lies 72 meV per atom above another structure of this formula, a measured one (COD 1533859) in space group I4/mmm."]}, "run_times": {"this_property": ["Our DFT code, r²SCAN single point with density of states (4 atoms, 9×9×9 k-mesh, 17×17×17 k-mesh for the density of states): 18 s on 4 vCPUs (Intel Xeon)."]}}